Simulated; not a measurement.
{"formula": "CaY2HfO6", "space_group": "R3", "property": "electric field gradients and quadrupole couplings", "method": {"name": "r²SCAN", "program": "dft", "known_error": "In our tests on 74 crystals, 83 quadrupole couplings of various elements lay typically 10% from the measured ones, and within 25% four times in five, though small ones can be far off."}, "notes": ["The gradients are for atoms at rest. Vzz is the tensor's principal value of largest size. A coupling is the size of eQVzz/h, for the isotope's tabulated quadrupole moment Q (Stone, IAEA, INDC(NDS)-0833, 2021). A site's number counts its element's sites in the structure's order.", "Spin–orbit coupling is left out, which can move the gradients at and beside Hf. In our tests it moved some heavy elements' by next to nothing, and Bi's in Bi₂Se₃ by over half.", "The remaining notes are on the crystal's structure and ground state.", "The gap in r²SCAN is typically 20 to 30% too narrow, by our tests."], "values": {"sites": {"Ca": {"Vzz_1e21_V_per_m2": 2.18, "asymmetry": 0.0, "isotope": "43Ca", "quadrupole_coupling_size_MHz": 2.15, "highest_NQR_line_MHz": 0.46}, "Y1": {"Vzz_1e21_V_per_m2": 8.44, "asymmetry": 0.0}, "Y2": {"Vzz_1e21_V_per_m2": 3.05, "asymmetry": 0.0}, "Hf": {"Vzz_1e21_V_per_m2": 7.81, "asymmetry": 0.0, "isotope": "177Hf", "quadrupole_coupling_size_MHz": 636, "highest_NQR_line_MHz": 136}, "O1": {"Vzz_1e21_V_per_m2": -0.39, "asymmetry": 0.73, "Vzz_axis": "at 57° to its shortest bond (to Hf)", "isotope": "17O", "quadrupole_coupling_size_MHz": 0.24, "highest_NQR_line_MHz": 0.066}, "O2": {"Vzz_1e21_V_per_m2": -1.41, "asymmetry": 0.32, "Vzz_axis": "at 85° to its shortest bond (to Hf)", "isotope": "17O", "quadrupole_coupling_size_MHz": 0.871, "highest_NQR_line_MHz": 0.256}}}, "structure": {"cell": {"a": 5.692, "c": 14.922}, "sites": [["Ca", "3a", 0, 0, 0], ["Y", "3a", 0, 0, 0.2186], ["Y", "3a", 0, 0, 0.7212], ["Hf", "3a", 0, 0, 0.5093], ["O", "9b", 0.0073, 0.3699, 0.7803], ["O", "9b", 0.0584, 0.6732, 0.2733]], "relaxed_in": "r²SCAN", "starting_structure": "a calculated one from the Alexandria database"}, "ground_state": {"method": "r²SCAN", "program": "dft", "energy_above_hull_meV_per_atom": 49, "magnetic_order": "none"}, "notes_on_the_results": {"notes": ["By Löwdin's projections, O1's p orbital along the axis of Vzz holds 1.70 electrons, and the two across it 1.67 each on average; O2's p orbital along the axis of Vzz holds 1.70 electrons, and the two across it 1.67 each on average. These counts move charge from anions to cations, so they compare only between sites with like neighbours, and to about 0.03 electron. In our tests an imbalance of under 0.2 electron followed the gradient poorly."]}, "run_times": {"this_property": ["r²SCAN single point with electric field gradients (10 atoms, 320 k-points): 14 s on 4 vCPUs (AMD EPYC).", "r²SCAN single point (10 atoms, 320 k-points): 19 s on 4 vCPUs (AMD EPYC).", "Together these used 2.2 vCPU-minutes."]}}